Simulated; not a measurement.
{"formula": "Ti5Si3", "space_group": "P6_3/mcm", "property": "relaxed structure and ground state", "method": {"name": "HSEsol", "program": "dft", "in_general": "The crystal is relaxed with density functional theory in a plane-wave PAW code, using HSEsol, a hybrid of PBEsol with a quarter of exact exchange at short range, with spin. DFT starts from a learned potential's guess (PET-MAD or PET-OMat) where that lies near the starting structure, and from the starting structure too where the guess goes far. A few collinear magnetic orders are tried wherever a moment survives, and the relaxation keeps the starting symmetry unless such an order lowers it. All this is at 0 K, for perfectly ordered crystals, without zero-point energy, spin–orbit coupling, a Hubbard U or long-range dispersion forces. Here r²SCAN relaxes each crystal first and searches its magnetic orders. HSEsol then relaxes it again on a coarser k-mesh, and its energy is corrected to the usual mesh by the change that r²SCAN shows between the two. In HSE06, where we tested it, that leaves an error of about 2 meV per atom in an insulator, and up to 20 in a metal. Where both functionals give a crystal no moments and a gap of over 0.15 eV, and r²SCAN shows that the coarser mesh displaces its structure, that is corrected in the same way.", "caveats": ["HSEsol keeps HSE06's screening length, which HSE06's authors chose partly by its agreement with 13 solids' measured band gaps."]}, "notes": ["HSEsol began from r²SCAN's result, and ran on a coarser k-mesh. Its energy is corrected to the usual mesh by the change that r²SCAN shows between the two, which in a metal leaves it uncertain by 5 to 20 meV per atom."], "structure": {"cell": {"a": 7.366, "c": 5.053}, "sites": [["Ti", "4d", "1/3", "2/3", 0], ["Ti", "6g", 0.2499, 0, 0.25], ["Si", "6g", 0.6077, 0, 0.25]], "relaxed_in": "HSEsol", "starting_structure": "a measured one from the Crystallography Open Database", "before_relaxation": {"space_group": "P6_3/mcm", "cell": {"a": 7.465, "c": 5.162}, "sites": [["Ti", "4d", "1/3", "2/3", 0], ["Ti", "6g", 0.23, 0, 0.25], ["Si", "6g", 0.6, 0, 0.25]]}}, "values": {"volume_Å3_per_atom": 14.84, "density_g_per_cm3": 4.53, "formation_energy_eV_per_atom": -0.873, "band_gap_eV": 0.0, "magnetic_order": "none"}, "measured": ["Measured at an unlisted temperature: a = 7.465 Å and c = 5.162 Å (Journal of Metals 3, 772, 1951; COD 1541130). The relaxed volume is 4.7% smaller. In the measured cell, the relaxed fractional coordinates put every atom within 0.15 Å of its measured place."], "notes_on_the_results": {"notes": ["Relaxed Ti₅Si₃: space group P6_3/mcm, 16 atoms in the primitive cell, 14.84 Å³ per atom, 4.53 g/cm³", "Neighbours: Ti1 has 8 Ti (2 at 2.53 and 6 at 3.08 Å) and 6 Si at 2.60 Å. Ti2 has 5 Si (2 at 2.53, 1 at 2.64 and 2 at 2.74 Å) and 10 Ti (4 at 3.08, 4 at 3.13 and 2 at 3.19 Å). Si has 9 Ti at 2.53 to 2.74 Å. The shortest Si–Si distance is 2.98 Å.", "Formation energy: −0.873 eV per atom, from ω-Ti (space group P6/mmm, ferrimagnetic in the lowest state that our search found in HSEsol, unlike the real metal; HSEsol puts this form 27 meV per atom lower than hcp Ti) and Si (space group Fd-3m).", "Magnetism: no moments. No lower state with moments came from a search in r²SCAN, or from a start with high spins in HSEsol.", "r²SCAN had relaxed the crystal to 15.33 Å³ per atom.", "Band gap (HSEsol): none, so it is a metal."]}, "run_times": {"this_calculation": ["r²SCAN single point, 12 runs (16 atoms): from 6 s (175 k-points, light settings) to 49 s (175 k-points, spin-polarised, light settings) on 4 vCPUs, summing to 3.2 min.", "r²SCAN single point, 3 runs (spin-polarised, light settings): from 6 s (16 atoms, 175 k-points) to 2.1 min (32 atoms, 126 k-points) on 16 vCPUs, summing to 3.1 min.", "r²SCAN relaxation, 2 runs (16 atoms): 7 s (200 k-points, 6 steps) and 13 s (490 k-points, 4 steps) on 16 vCPUs (AMD EPYC).", "HSEsol single point, 3 runs (16 atoms, 80 k-points): from 1.7 min to 3.4 min (spin-polarised) on 16 vCPUs, summing to 8.0 min.", "HSEsol relaxation (16 atoms, 80 k-points, 5 steps): 4.1 min on 16 vCPUs (Intel Xeon).", "Together these used 4.3 vCPU-hours."]}}